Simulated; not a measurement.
{"defect": "a vacancy of O", "place": "3.9 Å into the amorphous Al₂O₃ from interface 2, orthorhombic HfO₂(100) over amorphous Al₂O₃", "stack": "orthorhombic HfO₂(100) on amorphous Al₂O₃", "series": ["the O vacancy in a stack of orthorhombic HfO₂(100) on amorphous Al₂O₃, by its depth at interface 2, orthorhombic HfO₂(100) over amorphous Al₂O₃"], "model": "The clean cell has 285 atoms and is 11.3 × 11.3 Å in the plane. It repeats 13 Å of orthorhombic HfO₂ and 11 Å of amorphous Al₂O₃, with no vacuum. The periodic stack has 13 Å of orthorhombic HfO₂(100), at its own lattice, and 11 Å of amorphous Al₂O₃, with two abrupt interfaces and no hydrogen. The crystal's longest axis is normal to the interfaces, so it is polarised along them, and not across them. The glass was melted and quenched between the crystal's faces, with springs to keep the crystal whole, on the learned potential NEP89, and then annealed on the learned potential PET-MAD, while a restraint kept the layers from polarising along the normal. This one was chosen from 8 that r²SCAN relaxed, by their energies, gaps, built-in fields and odd coordinations. r²SCAN aged it by keeping whichever of 280 local disturbances lowered it, and relaxed its atoms and its period. It is one model of many possible local structures.", "method": "Plane-wave PAW DFT in our DFT code, with waves that fade out about a cutoff of 510 eV and end at 561, the one k-point (¼, ¼, ¼) and 0.01 eV of Gaussian smearing. The meta-GGA r²SCAN and the screened hybrid HSE06 each relaxed all the atoms, at a fixed lattice. The learned potential PET-MAD, which knows no charge, relaxed 52 starts near this site and proposed 9 forms. Rough neutral single points, and then the relaxed states' orbitals, suggested which charges could be stable with the Fermi level between about 0.1 and 6.1 eV on HSE06's scale below. No charge past ±4 was tried, nor past ±2 in a cell that differs from the clean one only by an O atom or an added H. r²SCAN relaxed the likeliest forms, and some that were built by rule, with the charge +2, +1 or 0. In each charge that it held, it also relaxed any new form among the lowest two that another learned potential found from those forms and 32 or more distortions. That search had two rounds, whose starts and forms are counted together, repeats included. The second had more and other distortions, and handed up to twice as many forms to r²SCAN. HSE06 relaxed the lowest of them and further starts, with the charge +2, +1 or 0. Each charge's lowest state was then solved again, in every functional, with a free spin and a search for lower electronic states. A charge counts only if it stays at the defect. Its periodic images are removed by this study's own solution of Komsa and Pasquarello's model, with a Gaussian charge and a fitted dipole between layers of calculated permittivity, lined up at the far atoms. As a check, HSE06 relaxed each state again in a cell of twice the area, without that search. A layer's band edges are calculated apart, in the same functional on a k-mesh, and lined up by the potential at its inner atoms. They are the bulk material's, and lack a thin layer's confinement, though a monolayer's are those of the lone sheet. A crystal's have r²SCAN's shift from spin–orbit coupling, which nothing else has, and a glass's lie in the tails of its bands. No energy has vibrations or temperature.", "known_errors": "Against 10 measured levels of dangling bonds at Si and SiC under SiO₂, HSE06 was 0.58 eV off on average (28% of the gap). That failed our check, as it did no better between like cases than predicting no change. On Si its +1/0 levels were on average 0.31 eV too low (28%), and its 0/−1 levels 0.13 eV too high (12%). On SiC those of a C adatom over a second-layer C, which may not be the measured centre, were 2.01 eV too high (62%). Against 46 measured levels of main-group defects in bulk crystals, placed in the middle of such stacks' channels, HSE06 gave a value for 43, and was 0.13 eV off on average (7% of the gap). That missed our marks, but beat predicting no change between like cases. Against 24 measured levels of transition metals placed likewise, HSE06 was 0.18 eV off on average (13% of the gap). That passed our check. Against 9 measured levels in insulators, which are less surely assigned, HSE06 gave a value for 7, and was 0.54 eV off on average (8% of the insulator's calculated gap), mostly too low. That missed our marks, but beat predicting no change between like cases. Against 36 measured valence offsets at insulators, HSE06 was 0.73 eV off on average (36% of their size), mostly too low. That missed our marks, but beat predicting no change between like cases. HSE06's isotropic hyperfine couplings were a median of 22% from 9 measured ones. That missed our marks, but beat predicting no change between like cases. This stack's HSE06 barrier for electrons from orthorhombic HfO₂ into amorphous Al₂O₃, as a mean over its interfaces, is 0.45 eV (164%) under the difference of their measured barriers on Si, and has the opposite sign, so which side's band edge is the higher is probably wrong here. A 4×4 k-mesh moved r²SCAN's formation energies of seven defects by up to 0.03 eV (about 1%) in a stack on Si that is 12 Å wide, and a Si vacancy's by 0.18 eV (about 5%) in one of 11 Å. The search for forms had one round unless the method says two, and it can miss a lower one, above all in a glass. After one round, a harder search put some charge over 0.1 eV lower in r²SCAN in 18 of 70 random defects, by 0.55 eV on average (19% of those formation energies) and up to 1.3. After two, a third round did so in 8 of 50 others, by 0.47 eV on average (23% of those formation energies) and up to 1.0. A state with fewer than two unpaired electrons had our DFT code's light search for lower electronic states, and its standard one lowered none of 180 such states. In 139 defects, VASP's r²SCAN levels on the same structures differed by 0.02 eV on average (0.8% of the first layer's HSE06 gap).", "notes": ["In r²SCAN charge +2 lies 0.93 eV lower, by its relaxation alone, once the defect has moved to a site nearby, which isn't counted here.", "In HSE06 these atoms have left their sites in the clean stack, by up to 1.8 Å: in charge +2, Al191. The energies and levels of such a charge include that rearrangement.", "In HSE06's charge +2 the atoms that have moved or rebonded reach nearly or right across the cell, so that form may need its own periodic images. ", "No vacancy was annealed. An ionic glass can close up around an ionised one, so charge +2 may reach lower forms, which would raise its levels. In two bulk cells of amorphous IGZO, anneals gained 0.5 to 0.9 eV, though much of that may have been the glass's own ageing.", "In HSE06 the valence band of amorphous Al₂O₃ reaches into the gap of orthorhombic HfO₂, to 0.39 eV, so a level or a Fermi level under that lies in that band.", "In HSE06 the conduction band of amorphous Al₂O₃ reaches into the gap of orthorhombic HfO₂, to 5.83 eV, so a level or a Fermi level over that lies in that band."], "conventions": "Edges, levels and orbitals count from each functional's own valence edge of orthorhombic HfO₂, where that layer comes nearest to the defect. A formation energy has the Fermi level there, and exchanges atoms with O₂ molecules. Atoms keep their numbers in the clean stack. The near atoms' places count from the defect's centre, with z across the layers. Each is at its periodic image nearest that, so a bond may cross the cell's edge. An IAO charge is an atom's charge in our DFT code's intrinsic atomic orbitals. A distortion includes any shift of whole layers against each other, which so small a cell can exaggerate.", "the_site_in_the_clean_stack_in_HSE06": {"atoms": [{"atom": "O229", "bonds_angstrom": ["Al 1.762", "Al 1.821", "Al 1.824"], "bond_angles_degrees": [96.2, 117.6, 131.5], "iao_charge": -0.91}], "distances_between_its_neighbours_angstrom": [2.71, 3.07, 3.27]}, "band_edges_eV": {"HSE06": {"orthorhombic HfO₂": {"valence": 0.0, "conduction": 6.03}, "amorphous Al₂O₃": {"valence": 0.39, "conduction": 5.83}}, "HISS": {"orthorhombic HfO₂": {"valence": 0.0, "conduction": 6.91}, "amorphous Al₂O₃": {"valence": 0.38, "conduction": 6.89}}, "TASK": {"orthorhombic HfO₂": {"valence": 0.0, "conduction": 5.81}, "amorphous Al₂O₃": {"valence": 0.48, "conduction": 6.6}}, "r²SCAN": {"orthorhombic HfO₂": {"valence": 0.0, "conduction": 4.89}, "amorphous Al₂O₃": {"valence": 0.44, "conduction": 4.82}}, "G₀W₀ from HSE06, in the bulk crystal, on HSE06's scale, with no like correction to the defect's levels": {"known_error": "G₀W₀'s edges aren't shown to be better than the hybrids'. It has no vertex terms or vibrations, its gap of Si is 1.41 eV, or 26% over the 1.12 measured at room temperature, and a start from r²SCAN made seven crystals' gaps 6 to 15% narrower.", "orthorhombic HfO₂": {"valence": -0.82, "conduction": 6.08}}}, "lowest held charges as the Fermi level rises through the gap of orthorhombic HfO₂": {"HSE06": ["+2", "0"], "HISS": ["+2", "0"], "TASK": ["+2", "0"], "r²SCAN": ["+2", "0"]}, "charge_transition_levels": [{"charges": "+2/+1", "eV": {"HSE06": 4.73, "HISS": 5.41, "TASK": 4.43, "r²SCAN": 3.85}, "against orthorhombic HfO₂": {"in the gap": ["HSE06", "HISS", "TASK", "r²SCAN"]}, "in_HSE06": {"both_charges_can_be_the_lowest": false, "mass_weighted_distortion_angstrom_root_u": 14.7, "note": "The two charges differ in their bonds, so the distortion and any relaxation energy include that rebonding, which may have a barrier.", "from the edges of orthorhombic HfO₂, eV": {"over_valence": 4.73, "under_conduction": 1.3}, "from the edges of amorphous Al₂O₃, eV": {"over_valence": 4.34, "under_conduction": 1.1}, "at the fixed atoms of charge +1": {"vertical_level_eV": 1.99, "relaxation_energy_eV": 2.74}}}, {"charges": "+2/0", "eV": {"HSE06": 4.1, "HISS": 4.82, "TASK": 3.73, "r²SCAN": 3.3}, "against orthorhombic HfO₂": {"in the gap": ["HSE06", "HISS", "TASK", "r²SCAN"]}, "in_HSE06": {"both_charges_can_be_the_lowest": true, "mass_weighted_distortion_angstrom_root_u": 14.8, "note": "The two charges differ in their bonds, so the distortion and any relaxation energy include that rebonding, which may have a barrier.", "from the edges of orthorhombic HfO₂, eV": {"over_valence": 4.1, "under_conduction": 1.93}, "from the edges of amorphous Al₂O₃, eV": {"over_valence": 3.71, "under_conduction": 1.73}}}, {"charges": "+1/0", "eV": {"HSE06": 3.47, "HISS": 4.23, "TASK": 3.03, "r²SCAN": 2.75}, "against orthorhombic HfO₂": {"in the gap": ["HSE06", "HISS", "TASK", "r²SCAN"]}, "in_HSE06": {"both_charges_can_be_the_lowest": false, "mass_weighted_distortion_angstrom_root_u": 5.6, "note": "The two charges differ in their bonds, so the distortion and any relaxation energy include that rebonding, which may have a barrier.", "from the edges of orthorhombic HfO₂, eV": {"over_valence": 3.47, "under_conduction": 2.56}, "from the edges of amorphous Al₂O₃, eV": {"over_valence": 3.08, "under_conduction": 2.36}, "at the fixed atoms of charge +1": {"vertical_level_eV": 5.42, "relaxation_energy_eV": 1.96}, "at the fixed atoms of charge 0": {"vertical_level_eV": 1.63, "relaxation_energy_eV": 1.84}, "eV in a cell of twice the area": 3.48}}], "U = E(q+1) + E(q−1) − 2E(q), in eV, by q": {"+1": {"HSE06": -1.26, "HISS": -1.18, "TASK": -1.4, "r²SCAN": -1.1}}, "charge_states": [{"charge": "+2", "formation_energy_eV": {"HSE06": -1.81, "HISS": -2.73, "r²SCAN": 0.07}, "in_HSE06": {"net_spin_moment_mu_B": 0, "atoms": [{"atom": "Al191", "bonds_angstrom": {"O239": 1.745, "O268": 1.764, "O210": 1.764, "O225": 1.83}, "bond_angles_degrees": [87.1, 94.3, 107.3, 118.8, 124.0, 128.1], "iao_charge": 1.35, "iao_charge_in_the_clean_stack": 1.35}, {"atom": "Al160", "bonds_angstrom": {"O257": 1.718, "O209": 1.751, "O250": 1.754, "O284": 1.772}, "bond_angles_degrees": [89.3, 104.2, 106.5, 109.0, 120.3, 124.8], "iao_charge": 1.35, "iao_charge_in_the_clean_stack": 1.3}, {"atom": "Al169", "bonds_angstrom": {"O277": 1.736, "O251": 1.769, "O232": 1.782, "O284": 1.786}, "bond_angles_degrees": [88.7, 104.0, 109.9, 112.1, 118.3, 120.5], "iao_charge": 1.38, "iao_charge_in_the_clean_stack": 1.32}, {"atom": "Hf4", "bonds_angstrom": {"O126": 1.969, "O118": 1.999, "O216": 2.02, "O273": 2.105, "O105": 2.224, "O281": 2.574, "O93": 2.605}, "iao_charge": 1.59, "iao_charge_in_the_clean_stack": 1.61}, {"atom": "O225", "bonds_angstrom": {"Al181": 1.767, "Al191": 1.83, "Al182": 1.836}, "bond_angles_degrees": [94.5, 126.4, 139.1], "iao_charge": -0.89, "iao_charge_in_the_clean_stack": -0.89}, {"atom": "Al168", "bonds_angstrom": {"O279": 1.746, "O150": 1.77, "O208": 1.779, "O285": 1.797}, "bond_angles_degrees": [86.9, 106.0, 108.9, 109.7, 119.7, 125.8], "iao_charge": 1.32, "iao_charge_in_the_clean_stack": 1.3}, {"atom": "O276", "bonds_angstrom": {"Al164": 1.795, "Al166": 1.889, "Al156": 1.969, "Hf5": 2.376}, "bond_angles_degrees": [92.7, 93.5, 97.2, 97.4, 117.1, 145.7], "iao_charge": -0.87, "iao_charge_in_the_clean_stack": -0.88}, {"atom": "Al177", "bonds_angstrom": {"O258": 1.793, "O224": 1.823, "O245": 1.831, "O267": 1.903, "O268": 1.916}, "iao_charge": 1.32, "iao_charge_in_the_clean_stack": 1.32}], "distances_across_the_defect_angstrom": {"Al160–Al169": 3.07, "Al191–Al169": 4.44, "Al191–Al160": 4.54}, "new_bonds_angstrom": {"Hf4–O93": 2.61, "Hf5–O276": 2.38, "O133–Al163": 1.95, "Al153–O255": 1.9, "Al177–O267": 1.9, "Al182–O273": 1.94, "Al183–O250": 2.12, "Al190–O263": 1.97, "Al191–O210": 1.76, "Al191–O225": 1.83}, "broken_bonds_angstrom": {"Hf4–O225": 3.3, "Al168–O276": 2.81, "Al177–O210": 2.46, "Al191–O263": 3.44, "Al194–O255": 2.92}, "largest_move_of_a_host_atom_angstrom": {"within 5 Å": 1.83, "beyond": 0.53}, "included_correction_for_periodic_images_eV": 0.3, "near_atoms_angstrom": {"O284": [-1.73, -0.52, -0.31], "Al160": [-0.68, -1.86, 0.2], "Al169": [-1.13, 0.66, -1.51], "O263": [1.94, -0.6, -1.33], "O209": [0.21, -1.77, 1.7], "O232": [-0.94, 2.26, -0.75], "O225": [0.53, 1.28, 2.24], "O277": [0.03, 0.18, -2.71], "O257": [0.36, -2.73, -0.85], "Al182": [0.86, -0.45, 2.74], "O239": [2.4, -0.21, 1.66], "O268": [1.82, 2.31, -0.14], "Al191": [2.14, 1.49, 1.39], "Al159": [0.42, 3.36, -0.33], "Al189": [1.45, -0.94, -3.03], "Al181": [-0.76, 2.49, 2.36], "O250": [-2.11, -2.85, 0.43], "O251": [-2.37, 0.66, -2.77], "O273": [-0.62, -0.56, 3.98], "O245": [4.2, 1.04, -0.23], "Al177": [3.63, 2.75, -0.55], "O210": [3.38, 2.64, 1.9], "O281": [-2.85, 0.61, 3.78], "Al164": [-2.51, -3.65, 1.98], "O216": [-1.09, 2.7, 4.06], "O267": [3.66, 2.6, -2.45], "O150": [-4.27, -2.92, -0.46], "Hf4": [-0.79, 1.1, 5.26], "O258": [3.06, 4.4, -0.95], "O126": [1.12, 1.25, 5.7], "O224": [5.36, 3.19, -0.17], "O279": [5.1, -3.25, 1.59], "O276": [-4.05, -3.82, 2.88], "Al166": [-5.17, -2.31, 2.96], "Al168": [-5.27, -4.12, 0.37], "Hf5": [-3.01, -3.55, 5.0], "O118": [-2.31, 0.55, 6.43], "O93": [-0.16, -0.87, 6.84], "O285": [5.1, -5.09, -0.86], "O105": [-1.07, 2.78, 6.69], "Al156": [-3.92, 5.51, 2.82], "O208": [-4.65, 5.63, 1.04]}}, "higher_forms_without_the_electronic_search": {"r²SCAN": [{"eV_higher": 0.35, "net_spin_moment_mu_B": 0, "new_bonds_angstrom": {"Hf4–O93": 2.64, "O133–Al163": 1.98, "Al158–O238": 2.14, "Al177–O267": 1.87, "Al182–O273": 1.98, "Al190–O263": 1.94, "Al191–O210": 1.79, "Al191–O225": 1.91}, "broken_bonds_angstrom": {"Hf4–O225": 3.32, "Al177–O210": 2.61, "Al183–O284": 3.44, "Al191–O263": 3.24}}, {"eV_higher": 0.6, "net_spin_moment_mu_B": 0, "new_bonds_angstrom": {"Al158–O238": 2.23, "Al183–O250": 2.06, "Al190–O263": 1.93, "Al191–O245": 1.84}, "broken_bonds_angstrom": {"Al194–O263": 2.8}}]}}, {"charge": "+1", "formation_energy_eV": {"HSE06": 2.91, "HISS": 2.68, "r²SCAN": 3.93}, "in_HSE06": {"net_spin_moment_mu_B": 1, "atoms": [{"atom": "Al191", "bonds_angstrom": {"O268": 1.734, "O263": 1.739, "O239": 1.766, "O245": 2.011}, "bond_angles_degrees": [84.2, 86.8, 90.3, 114.8, 119.5, 124.9], "iao_charge": 1.21, "iao_charge_in_the_clean_stack": 1.35}, {"atom": "Al160", "bonds_angstrom": {"O257": 1.76, "O250": 1.762, "O209": 1.787, "O284": 1.841}, "bond_angles_degrees": [87.1, 100.0, 100.9, 102.0, 126.9, 128.4], "iao_charge": 1.2, "iao_charge_in_the_clean_stack": 1.3}, {"atom": "Al169", "bonds_angstrom": {"O277": 1.756, "O232": 1.801, "O251": 1.822, "O284": 1.834}, "bond_angles_degrees": [85.5, 99.5, 100.4, 113.9, 119.7, 124.3], "iao_charge": 1.2, "iao_charge_in_the_clean_stack": 1.32}], "distances_across_the_defect_angstrom": {"Al160–Al169": 2.83, "Al191–Al169": 3.36, "Al191–Al160": 3.63}, "new_bonds_angstrom": {"Al191–O245": 2.01}, "largest_move_of_a_host_atom_angstrom": {"within 5 Å": 0.33, "beyond": 0.15}, "hirshfeld_spins": {"Al191": 0.2, "Al169": 0.19, "Al160": 0.17, "O284": 0.06}, "hyperfine_couplings_MHz": [{"atom": "Al191", "isotope": "Al-27", "isotropic": 114.3, "principal_values": [101.9, 101.9, 139.0]}, {"atom": "Al169", "isotope": "Al-27", "isotropic": 111.0, "principal_values": [99.9, 100.4, 132.8]}, {"atom": "O284", "isotope": "O-17", "isotropic": -92.7, "principal_values": [-106.6, -86.0, -85.4]}, {"atom": "Al160", "isotope": "Al-27", "isotropic": 86.5, "principal_values": [76.7, 77.0, 105.9]}], "localised_orbitals": [{"eV": 2.75, "spin": "up", "filling": 1.0, "share_on_the_near_atoms": 0.92, "largest_shares": {"Al191": 0.2, "Al169": 0.17, "Al160": 0.16, "O284": 0.07}}, {"eV": 5.05, "spin": "down", "filling": 0.0, "share_on_the_near_atoms": 0.8, "largest_shares": {"Al191": 0.15, "Al169": 0.14, "Al160": 0.14, "O284": 0.07}}], "included_correction_for_periodic_images_eV": 0.1, "near_atoms_angstrom": {"Al169": [-1.07, 0.53, -1.4], "Al160": [-0.75, -1.77, 0.23], "Al191": [2.01, 0.59, -0.06], "O284": [-2.07, -0.66, -0.42], "O232": [-1.03, 2.19, -0.71], "O209": [0.01, -1.77, 1.85], "O277": [0.11, 0.05, -2.61], "O239": [2.26, -0.29, 1.46], "O263": [2.32, -0.34, -1.5], "Al182": [0.91, -0.42, 2.61], "O257": [0.42, -2.68, -0.72], "O268": [1.73, 2.29, -0.18], "O225": [-0.01, 1.03, 2.84], "Al159": [0.32, 3.3, -0.27], "Al181": [-0.96, 2.41, 2.39], "Al189": [1.59, -0.93, -3.04], "O250": [-2.0, -2.99, 0.44], "O251": [-2.2, 0.78, -2.8], "O245": [3.97, 1.01, -0.15]}}, "change of HSE06's formation energy in a cell of twice the area, eV": -0.01}, {"charge": "0", "formation_energy_eV": {"HSE06": 6.38, "HISS": 6.91, "r²SCAN": 6.68}, "in_HSE06": {"net_spin_moment_mu_B": 0, "atoms": [{"atom": "Al191", "bonds_angstrom": {"O263": 1.772, "O268": 1.792, "O239": 1.835, "Al169": 2.75}, "bond_angles_degrees": [95.1, 96.4, 105.4, 106.9, 109.2, 140.4], "iao_charge": 0.92, "iao_charge_in_the_clean_stack": 1.35}, {"atom": "Al160", "bonds_angstrom": {"O257": 1.796, "O209": 1.816, "O250": 1.82, "O284": 1.877}, "bond_angles_degrees": [82.7, 95.3, 95.4, 100.3, 129.6, 130.1], "iao_charge": 1.1, "iao_charge_in_the_clean_stack": 1.3}, {"atom": "Al169", "bonds_angstrom": {"O277": 1.805, "O232": 1.839, "O284": 1.844, "O251": 1.85, "Al191": 2.75}, "iao_charge": 1.11, "iao_charge_in_the_clean_stack": 1.32}], "distances_across_the_defect_angstrom": {"Al160–Al169": 2.68, "Al191–Al169": 2.75, "Al191–Al160": 2.94}, "new_bonds_angstrom": {"Al153–O255": 2.09, "Al169–Al191": 2.75}, "largest_move_of_a_host_atom_angstrom": {"within 5 Å": 0.33, "beyond": 0.22}, "localised_orbitals": [{"eV": 2.33, "spin": "both", "filling": 1.0, "share_on_the_near_atoms": 0.93, "largest_shares": {"Al191": 0.29, "Al160": 0.15, "Al169": 0.14, "O284": 0.07}}], "included_correction_for_periodic_images_eV": 0.0, "near_atoms_angstrom": {"Al191": [1.38, 0.41, -0.12], "Al160": [-0.71, -1.64, 0.2], "Al169": [-1.08, 0.52, -1.35], "O284": [-2.17, -0.65, -0.43], "O209": [-0.03, -1.76, 1.88], "O239": [2.18, -0.27, 1.38], "O232": [-1.04, 2.26, -0.76], "O277": [0.06, 0.1, -2.69], "O263": [2.25, -0.32, -1.49], "O268": [1.68, 2.18, -0.2], "Al182": [0.9, -0.41, 2.61], "O257": [0.44, -2.69, -0.68], "O225": [0.0, 1.05, 2.88], "Al159": [0.34, 3.3, -0.28], "Al189": [1.54, -0.92, -3.05], "Al181": [-0.93, 2.44, 2.4], "O250": [-1.97, -2.92, 0.43], "O251": [-2.31, 0.71, -2.71]}}, "change of HSE06's formation energy in a cell of twice the area, eV": 0.01}], "to_add_to_HSE06's_formation_energies_eV": {"with O from amorphous Al₂O₃ that is in equilibrium with the element Al": -5.0}, "agreement_of_the_functionals": {"formation_energies_of_one_sign": "2 of 3"}, "run_times": ["r²SCAN relaxation in our DFT code, 16 runs (284 to 285 atoms): 126 to 683 s each on 16 vCPUs (AMD EPYC, Intel Xeon).", "search of the defect's forms with the learned potential PET-MAD, 2 runs (284 atoms): 365 to 820 s each on 16 vCPUs (AMD EPYC, Intel Xeon).", "r²SCAN single point with a search for lower states in our DFT code, 4 runs (284 to 285 atoms): 285 to 945 s each on 16 vCPUs (AMD EPYC, Intel Xeon, Intel Xeon 6975P-C).", "r²SCAN rough single points on the proposed forms in our DFT code, 3 runs (284 atoms): 65 to 300 s each on 16 vCPUs (AMD EPYC, Intel Xeon 6975P-C).", "relaxations with a learned potential, and not DFT, 6 runs (284 atoms): 6 to 18 s each on one shared H100.", "HSE06 relaxation in our DFT code (285 atoms): 463 s on 32 vCPUs (AMD EPYC).", "HSE06 single point with a search for lower states in our DFT code (285 atoms): 61 s on one H200.", "HSE06 relaxation in our DFT code, 7 runs (284 to 570 atoms): 20 to 128 s each on one H100.", "HSE06 single point with a search for lower states in our DFT code, 6 runs (284 atoms): 59 to 99 s each on one H100.", "HISS single point with a search for lower states in our DFT code, 3 runs (284 atoms): 76 to 94 s each on one H100.", "HISS single point with a search for lower states in our DFT code (285 atoms): 80 s on one H200.", "TASK single point with a search for lower states in our DFT code, 3 runs (284 atoms): 20 to 28 s each on one H100.", "TASK single point with a search for lower states in our DFT code (285 atoms): 379 s on 16 vCPUs (AMD EPYC).", "r²SCAN relaxation in our DFT code (285 atoms): 15 s on one H100."]}